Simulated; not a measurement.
{"formula": "ZrTi2Pd4Sb4", "space_group": "I-42m", "property": "band gap", "method": {"name": "HSE06, without phonons or spin–orbit coupling, but for the values that name the coupling", "program": "dft", "known_error": "In our tests on nine compounds of Pd, Pt or Ir without moments, none an oxide, fluoride or chloride, HSE06 missed the measured gap by 0.3 eV on average, either way."}, "notes": ["HSE06's band edges were sought on its k-mesh, at points where the ground state's bands lie at or near their edges, and where its own levels pointed to a narrower gap. So a place that symmetry doesn't fix is usually taken from those bands, and is only rough.", "The change that spin–orbit coupling makes to the gap is from HSE06 made self-consistent with it.", "Coordinates of k are in the reciprocal axes of the conventional cell."], "values": {"band_gap_eV": 1.03, "gap_type": "indirect", "valence_top_at": "Γ", "conduction_bottom_at": "near k = (0.11, 0, 1)", "least_direct_gap_eV": 1.43, "least_direct_gap_at": "near k = (0.2, 0.2, 0)", "band_gap_with_spin_orbit_eV": 0.98, "least_direct_gap_with_spin_orbit_eV": 1.38}, "structure": {"cell": {"a": 6.244, "c": 12.281}, "sites": [["Zr", "2a", 0, 0, 0], ["Ti", "4d", 0, 0.5, 0.25], ["Pd", "8i", 0.2415, 0.2415, 0.1325], ["Sb", "4c", 0, 0.5, 0], ["Sb", "4e", 0, 0, 0.2607]], "relaxed_in": "r²SCAN", "starting_structure": "a calculated one from the Open Quantum Materials Database"}, "ground_state": {"method": "r²SCAN", "program": "dft", "energy_above_hull_meV_per_atom": 9, "band_gap_eV": 0.82, "band_gap_with_spin_orbit_eV": 0.76, "magnetic_order": "none"}, "run_times": {"this_property": ["HSE06 single point with band energies, 2 runs (11 atoms): 28 s (16 k-points, bands at 2 k-points) and 63 s (75 k-points, bands at 7 k-points) on 16 vCPUs (AMD EPYC).", "HSE06+SOC single point with band energies (11 atoms, 16 k-points, bands at 2 k-points): 3.1 min on 16 vCPUs (AMD EPYC).", "Together these used 75 vCPU-minutes."]}}